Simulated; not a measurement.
{"formula": "LiCo6Ge6", "space_group": "P6/mmm", "property": "orbital make-up of the electronic states", "method": {"name": "r²SCAN, with Löwdin's projections of the states", "program": "our DFT code", "known_error": "In our tests on 61 crystals, our DFT code and VASP agreed within 0.05 eV on a centre and 1 point on a share nine times in ten, but another choice of orbitals often changes a share by 10 to 60% of itself, and typically moves a centre by 0.1 eV, or by 0.3 for an early metal's d and 0.7 for a metal's p."}, "notes": ["Our DFT code projects the states on free atoms' orbitals, made orthogonal by Löwdin's method, and our own script averages over energy, so counts and shares are approximate.", "A shell's centre is the mean energy of the middle 80% of its filled states, over all its element's atoms, and its marks are the means around their 10% and 90% points. Its count includes its share of the bonds, so a formally empty shell has one too.", "Energies are from the Fermi level, and states are counted down to −12 eV, or −17 for Ge 4s and Ge 4p. A shell may have gaps between its marks, so its centre is a mean and needn't be a level. Weight in a distant band can pull a mark far out, and the centre too.", "Densities of states are of both spins, and are converged to about 5%, except beside narrow peaks and in dips. Those at the Fermi level are averaged over about 0.1 eV, so beside a steep edge they take in its tail.", "The rest of the states lies in shells that aren't named, such as most elements' outer s, or in no orbital, as between the atoms. Most metals' empty p shells aren't projected on, so their neighbours' counts and shares take in part of that weight.", "The remaining notes are on the crystal's structure and ground state.", "r²SCAN puts the magnetic metals Cr, Fe and Co too low in energy beside many of their compounds, so one that has been made can seem unstable, most of all where that element is among its competing phases."], "caution": "The crystal's structure or ground state is in some doubt; see the notes after the results.", "values": {"filled_shells": {"Co 3d": {"electrons_per_atom": 8.0, "centre_eV": -1.95, "lower_mark_eV": -4.2, "upper_mark_eV": -0.5}, "Ge 4s": {"electrons_per_atom": 1.5, "centre_eV": -9.12, "lower_mark_eV": -11.9, "upper_mark_eV": -4.3}, "Ge 4p": {"electrons_per_atom": 2.9, "centre_eV": -4.06, "lower_mark_eV": -8.4, "upper_mark_eV": -1.4}}, "states_at_the_fermi_level_per_eV_per_atom": 0.36, "mean_states_per_eV_per_atom_in_ranges_from_the_fermi_level": {"−1.5 to 0 eV": 1.14, "−0.3 to 0 eV": 0.6, "0 to 0.3 eV": 0.31, "0 to 1.5 eV": 0.45}, "shares_at_the_fermi_level_percent": {"Co 3d": 72, "Ge 4p": 22, "Ge 4s": 2, "the rest": 4}, "states_at_the_fermi_level_per_eV_per_atom_of_its_element": {"Co 3d": 0.55, "Ge 4s": 0.019, "Ge 4p": 0.17}}, "structure": {"cell": {"a": 5.003, "c": 7.631}, "sites": [["Li", "1a", 0, 0, 0], ["Co", "6i", 0.5, 0, 0.2502], ["Ge", "2c", "1/3", "2/3", 0], ["Ge", "2d", "1/3", "2/3", 0.5], ["Ge", "2e", 0, 0, 0.333]], "relaxed_in": "r²SCAN", "starting_structure": "a measured one from the Crystallography Open Database"}, "ground_state": {"method": "r²SCAN", "program": "our DFT code", "energy_above_hull_meV_per_atom": 18, "magnetic_order": "ferrimagnetic", "kind_of_order_is_decided_in_this_method": null}, "notes_on_the_results": {"notes": ["Within 1.5 eV of the Fermi level the density of states, per eV and atom and averaged over about 0.1 eV, is highest (1.65) at −0.70 eV. Within 1.5 eV of the Fermi level it is lowest (0.31) at +0.15 eV.", "The remaining notes are on the crystal's structure and ground state.", "DFT often gives a metal weak moments that the real one lacks, so this one's may not be real.", "In its magnetic order, a distortion strains the crystal by up to 0.5% and shifts atoms by up to 0.03 Å, which is averaged out in the structure that is given.", "The search for the ground state also went on from the structure and moments of another calculation of this crystal, which had ended lower than its usual starts, and whose times aren't counted here. That calculation began from its own structure, in space group P6/mmm, which may have been a measured one.", "An antiferromagnet with a longer period may be lower."]}, "run_times": {"this_property": ["Our DFT code, r²SCAN single point with density of states (13 atoms, 320 k-points, 2,025-point k-mesh for the density of states, spin-polarised): 15 min on 4 vCPUs (Intel Xeon)."]}}